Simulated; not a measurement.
{"formula": "Ca4P2Te", "space_group": "Fd-3m", "property": "spin–orbit splittings at the band edges", "method": {"name": "r²SCAN with spin–orbit coupling", "program": "dft", "known_error": "In our tests on 11 semiconductors with no atom heavier than tellurium, r²SCAN's split-off energies were typically 5% under the measured ones (in Carrier and Wei, arXiv:cond-mat/0403409), while its gaps are usually too narrow, and its spin splittings have had only one test against measurement (Sakano et al., arXiv:1205.3005)."}, "notes": ["The bands, and so the gap, were made self-consistent with spin–orbit coupling, with no atom moved.", "The crystal has an inversion, which with time reversal keeps every level twofold, so no band's spins are split.", "The remaining notes are on the crystal's structure and ground state.", "The gap in r²SCAN+rVV10 is typically 20 to 30% too narrow, by our tests."], "values": {"r²SCAN_gap_without_the_coupling_eV": 1.9, "r²SCAN_gap_with_the_coupling_eV": 1.89, "valence_top_at": "Γ", "conduction_bottom_at": "Γ", "valence_spin_splitting_meV": 0, "valence_spin_splitting_coefficient_α_eV_Å": 0, "conduction_spin_splitting_meV": 0, "conduction_spin_splitting_coefficient_α_eV_Å": 0}, "structure": {"origin_choice": 2, "cell": {"a": 12.287}, "sites": [["Ca", "32e", 0.2312, 0.2312, 0.2312], ["P", "16c", 0, 0, 0], ["Te", "8b", 0.375, 0.375, 0.375]], "relaxed_in": "r²SCAN+rVV10", "starting_structure": "a calculated one from the Alexandria database"}, "ground_state": {"method": "r²SCAN+rVV10", "program": "dft", "energy_above_hull_meV_per_atom": 77, "magnetic_order": "none"}, "notes_on_the_results": {"notes": ["Without the coupling, the valence edge at L has three levels within 168 meV. With it, the second pair of levels there lies 159 meV lower than the first, and the third 178 meV lower. The closest fit to one threefold level has a split-off energy of 27 meV. That doesn't count as a value, since unrelated levels can fit so small an energy by chance.", "Without the coupling, the conduction edge isn't a threefold level that lies clear of the other bands, so it gets no split-off energy.", "The remaining notes are on the crystal's structure and ground state.", "The crystal's relaxation began in space group I4_1/amd with 14 atoms in the primitive cell, and ended within 0.03 Å of the higher symmetry of space group Fd-3m.", "The crystal lies 77 meV per atom above another structure of this formula, one built by analogy with a form of Ca₄Sb₂Te, in space group I-42d."]}, "run_times": {"this_property": ["r²SCAN single point, 2 runs (14 atoms): 9 s (3×3×3 k-mesh) and 18 s (5×5×5 k-mesh) on 4 vCPUs (AMD EPYC).", "r²SCAN single point with band energies (14 atoms, 3×3×3 k-mesh, bands at 37 k-points): 9 s on 16 vCPUs (AMD EPYC).", "r²SCAN single point with band energies (14 atoms, 3×3×3 k-mesh, bands at 20 k-points): 16 s on 4 vCPUs (AMD EPYC).", "r²SCAN+SOC single point with band energies (14 atoms, 3×3×3 k-mesh, with a search for the band edges over many further k-points): 16 s on 16 vCPUs (AMD EPYC).", "Together these used 9.5 vCPU-minutes."]}}